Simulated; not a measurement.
{"formula": "La4Ir2Zn", "space_group": "Cm", "property": "orbital make-up of the electronic states", "method": {"name": "r²SCAN, with Löwdin's projections of the states", "program": "our DFT code", "known_error": "In our tests on 61 crystals, our DFT code and VASP agreed within 0.05 eV on a centre and 1 point on a share nine times in ten, but another choice of orbitals often changes a share by 10 to 60% of itself, and typically moves a centre by 0.1 eV, or by 0.3 for an early metal's d and 0.7 for a metal's p."}, "notes": ["Our DFT code projects the states on free atoms' orbitals, made orthogonal by Löwdin's method, and our own script averages over energy, so counts and shares are approximate.", "A shell's centre is the mean energy of the middle 80% of its filled states, over all its element's atoms, and its marks are the means around their 10% and 90% points. Its count includes its share of the bonds, so a formally empty shell has one too.", "In our tests against measurement (in arXiv:1505.05245 and arXiv:2007.11150), r²SCAN put the d states of Zn and Cd 1.6 to 3.2 eV too high.", "Energies are from the Fermi level, and states are counted down to −12 eV, or −17 for La 5d and Zn 3d. A shell may have gaps between its marks, so its centre is a mean and needn't be a level. Weight in a distant band can pull a mark far out, and the centre too.", "Densities of states are of both spins, and are converged to about 5%, except beside narrow peaks and in dips. Those at the Fermi level are averaged over about 0.1 eV, so beside a steep edge they take in its tail.", "The rest of the states lies in shells that aren't named, such as most elements' outer s, or in no orbital, as between the atoms. Most metals' empty p shells aren't projected on, so their neighbours' counts and shares take in part of that weight.", "The d shell of La is wide enough to take in part of the neighbours' states, so its weight in the filled states and at the Fermi level can be too high.", "The f shell of La is empty in the free atom, so its count is mixed in from other states, and its weight in the filled states and at the Fermi level depends much on the projection.", "These states are calculated without spin–orbit coupling, which would split Ir 5d."], "values": {"filled_shells": {"La 5d": {"electrons_per_atom": 2.2, "centre_eV": -2.06, "lower_mark_eV": -4.1, "upper_mark_eV": -0.3}, "La 4f": {"electrons_per_atom": 0.2, "centre_eV": -1.99, "lower_mark_eV": -3.5, "upper_mark_eV": -0.3}, "Ir 5d": {"electrons_per_atom": 8.0, "centre_eV": -2.6, "lower_mark_eV": -3.5, "upper_mark_eV": -1.8}, "Zn 3d": {"electrons_per_atom": 9.9, "centre_eV": -7.41, "lower_mark_eV": -7.5, "upper_mark_eV": -7.4}}, "states_at_the_fermi_level_per_eV_per_atom": 0.74, "mean_states_per_eV_per_atom_in_ranges_from_the_fermi_level": {"−1.5 to 0 eV": 0.56, "−0.3 to 0 eV": 0.75, "0 to 0.3 eV": 0.88, "0 to 1.5 eV": 1.08}, "shares_at_the_fermi_level_percent": {"La 5d": 65, "Ir 5d": 7, "La 4f": 6, "the rest": 22}, "states_at_the_fermi_level_per_eV_per_atom_of_its_element": {"La 5d": 0.84, "La 4f": 0.079, "Ir 5d": 0.18, "Zn 3d": 0.008}}, "structure": {"cell": {"a": 12.087, "b": 9.031, "c": 7.875, "beta": 110.2}, "sites": [["La", "2a", 0, 0, 0], ["La", "2a", 0.003, 0, 0.5269], ["La", "2a", 0.4819, 0, 0.9905], ["La", "2a", 0.4994, 0, 0.5339], ["La", "4b", 0.2218, 0.2335, 0.8767], ["La", "4b", 0.2425, 0.2251, 0.3877], ["Ir", "2a", 0.2642, 0, 0.6504], ["Ir", "2a", 0.278, 0, 0.1557], ["Ir", "4b", 0.4533, 0.2575, 0.7378], ["Zn", "2a", 0.779, 0, 0.1625], ["Zn", "2a", 0.7863, 0, 0.6493]], "relaxed_in": "r²SCAN", "starting_structure": "a calculated one from the Alexandria database"}, "ground_state": {"method": "r²SCAN", "program": "our DFT code", "energy_above_hull_meV_per_atom": 51, "magnetic_order": "none"}, "notes_on_the_results": {"notes": ["Within 1.5 eV of the Fermi level the density of states, per eV and atom and averaged over about 0.1 eV, is highest (1.33) at +1.25 eV. Within 1.5 eV of the Fermi level it is lowest (0.14) at the lower end of that range."]}, "run_times": {"this_property": ["Our DFT code, r²SCAN single point with density of states (14 atoms, 5×5×5 k-mesh, 900-point k-mesh for the density of states): 7.5 min on 16 vCPUs (Intel Xeon)."]}}